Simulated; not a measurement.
{"formula": "Cs3PuO4(OH)2·3H2O", "space_group": "C2/c", "property": "surface energy and band edges", "of": {"face": "(1 1 -1)", "termination": "H, with 2 Cs at 0.45 Å beneath it as cut"}, "method": {"name": "r²SCAN on a slab, with HSE06 for the band edges that are marked so", "program": "dft", "known_error": "Magnets with a gap are untested, and on ten faces of other crystals ionisation energies were on average 0.8 eV too low in r²SCAN and 0.4 eV off in HSE06, and up to 1.7 and 1.1 too low."}, "notes": ["The slab was started in the crystal's magnetic order, and no other was tried at the face.", "Its f electrons can settle in other orbitals than the crystal's, which isn't checked directly. In our tests that moved a metal's surface energy by about 0.1 J/m², and made an oxide's far too high.", "The band edges are the crystal's own, and leave out the face's states in the gap.", "The moments are sizes, for each element's outermost atoms, however deep those lie. Each is within a sphere whose radius is about 0.4 of its atom's shortest bond, so a change in that bond at the face changes the value by that alone.", "The slab's atoms weren't shaken in DFT, so any distortion that orders the orbitals at the face may have been missed. In our tests with a U on six faces whose ions have a choice of orbitals, shaking lowered two surface energies, by 12 and 23%.", "The slab is bare and stoichiometric. A learned potential (PET-OMat) chose its cut and starting positions, from which r²SCAN relaxed it, with its middle held. A reconstruction may have been missed.", "The remaining notes are on the crystal's structure and ground state.", "A partly filled 5f shell has several states in r²SCAN, and a calculation can end in one that is up to 0.1 eV per atom above the lowest, with another gap and another ranking of the magnetic orders.", "r²SCAN puts the filled 5f levels of plutonium too high and the empty ones too low, so the real gap may be much wider than r²SCAN's, as it was by 1.5 to 2 eV in our tests of three dioxides.", "With spin–orbit coupling a gap in r²SCAN is usually too narrow, so it needn't be nearer the real one than the gap without.", "r²SCAN can choose the wrong magnetic order, or give one to a crystal that really has none."], "caution": "The crystal's structure or ground state is in some doubt; see the notes after the results.", "values": {"surface_energy_J_per_m2": 0.21, "ionisation_energy_eV": 4.75, "electron_affinity_eV": 2.38, "ionisation_energy_hse06_eV": 5.79, "electron_affinity_hse06_eV": 1.96, "gap_at_face_eV": 2.22, "filled_surface_states_above_valence_top_eV": 0.15, "tensile_surface_stress_averaged_over_directions_N_per_m": 0.3, "outer_atoms_move_out_from_slab_middle_A": {"H": 0.02}, "moment_within_spheres_of_topmost_atoms_μB": {"Pu": 0.94}, "their_moment_within_spheres_in_the_crystal_μB": {"Pu": 0.94}}, "structure": {"cell": {"a": 12.56, "b": 11.458, "c": 8.013, "beta": 92}, "sites": [["Cs", "4e", 0, 0.0645, 0.25], ["Cs", "8f", 0.1987, 0.4093, 0.4528], ["Pu", "4c", 0.25, 0.25, 0], ["O", "4e", 0, 0.5204, 0.25], ["O", "8f", 0.0714, 0.1832, 0.5829], ["O", "8f", 0.0782, 0.3424, -0.0067], ["O", "8f", 0.1869, 0.1237, 0.8844], ["O", "8f", 0.2223, 0.1805, 0.2032], ["H", "8f", 0.0137, 0.2419, 0.5644], ["H", "8f", 0.0304, 0.4263, 0.8382], ["H", "8f", 0.0594, 0.3843, 0.0929], ["H", "8f", 0.0971, 0.1875, 0.6986]], "relaxed_in": "r²SCAN", "starting_structure": "a measured one from the Crystallography Open Database", "slab": {"atoms": 126, "thickness_A": 17.7, "surface_cell": {"a": 8.5, "b": 11.53, "gamma": 87.2}}}, "ground_state": {"method": "r²SCAN", "program": "dft", "energy_above_hull_meV_per_atom": 0, "magnetic_order": "ferromagnetic", "kind_of_order_is_decided_in_this_method": false}, "notes_on_the_results": {"notes": ["The cut breaks 14.3 Cs–O (3.07 to 3.32 Å) bonds per nm², besides 4.1 Cs–O (3.60 Å) contacts and 2.0 H···O (2.15 Å) hydrogen bonds, for the two new faces together.", "The values leave out spin–orbit coupling, which takes the crystal's gap from 2.37 to 1.90 eV, and can move both band edges.", "The remaining notes are on the crystal's structure and ground state.", "The ground state's moments on plutonium are the spins alone, without the orbital moments that spin–orbit coupling brings. The real moments on plutonium, and their order, may be quite different, or they may vanish.", "The magnetic order is undecided, since the lowest states are too close to rank with confidence."]}, "run_times": {"this_property": ["The learned potential PET-OMat, first guess at the structure, which DFT may not use (42 atoms): 11 s on 4 vCPUs (AMD EPYC).", "The learned potential PET-OMat, screening and relaxations of candidate slabs, 6 runs: from 2.2 min (at most 96 atoms, 1 face) to 15 min (at most 200 atoms, 10 faces) on 16 vCPUs, summing to 38 min.", "r²SCAN relaxation in a fixed cell, 6 runs (4 k-points, spin-polarised, cell with vacuum): from 13 min (84 atoms, 12 steps) to 49 min (126 atoms, 9 steps) on 16 vCPUs, summing to 2.5 h.", "r²SCAN single point, 17 runs (spin-polarised): from 22 s (42 atoms, 3×3×3 k-mesh) to 21 min (126 atoms, 9 k-points, cell with vacuum) on 16 vCPUs, summing to 1.7 h.", "r²SCAN single point, 5 runs (126 atoms, spin-polarised, cell with vacuum): from 26 min (9 k-points) to 2.2 h (49 k-points) on 32 vCPUs (Intel Xeon), summing to 8.0 h.", "r²SCAN single point with band energies, 4 runs (spin-polarised): from 43 s (42 atoms, 18 k-points, bands at 1 k-point) to 20 min (126 atoms, 6 k-points, bands at 17 k-points, cell with vacuum) on 16 vCPUs, summing to 48 min.", "HSE06 single point with band energies, 2 runs (42 atoms, 18 k-points, bands at 2 k-points, spin-polarised): 5.4 to 11 min each on 32 vCPUs (Intel Xeon).", "PBEsol+U single point, 2 runs (42 atoms, 9 k-points, spin-polarised): 38 s each on 4 vCPUs (AMD EPYC).", "PBEsol+U search for the lowest filling of the orbitals (42 atoms, 9 k-points, spin-polarised, light settings): 28 s on 4 vCPUs (AMD EPYC).", "HSE06 single point, 3 runs (84 atoms, 4 k-points, spin-polarised, cell with vacuum): 2.2 to 2.6 h each on 32 vCPUs (Intel Xeon), summing to 7.0 h.", "r²SCAN single point, with its SCF unconverged (126 atoms, 9 k-points, spin-polarised, cell with vacuum): 63 min on 16 vCPUs (Intel Xeon).", "Together these used 597 vCPU-hours.", "These runs were for 6 cuts of its faces together."]}}